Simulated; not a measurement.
{"formula": "YBiO4", "space_group": "I4_1/a", "property": "electronic permittivity and Born charges", "method": {"name": "HSE06 perturbation theory, with the ions held, on the structure from r²SCAN", "program": "dft", "known_error": "In our tests of HSE06 on 19 crystals without moments, the electronic permittivity was typically 2% from the measured one, and at worst 35% too low."}, "notes": ["The indices and the reflectance, at normal incidence, hold well below the gap and above the vibrations, and the polarisability is by Clausius and Mossotti's relation. A single permittivity is a mean over directions, and the single index and the reflectance follow from the mean electronic permittivity. The principal indices are listed lowest first, and the birefringence is their spread.", "Tensors have x along a and y in the plane of a and b, and a Born tensor is that of the atom at its site's listed position, with a row for each direction of the field.", "The structure's stability wasn't tested in HSE06.", "The values leave out spin–orbit coupling.", "The remaining notes are on the crystal's structure and ground state.", "The gap in r²SCAN is typically 20 to 30% too narrow, by our tests."], "caution": "Some of these results are doubtful; see the notes after them.", "values": {"electronic_permittivity": 4.87, "refractive_index": 2.21, "principal_refractive_indices": [2.158, 2.23, 2.23], "birefringence": 0.072, "reflectance_below_the_gap": 0.142, "electronic_polarisability_Å3_per_formula_unit": 10.6, "electronic_permittivity_tensor": [[4.97, 0, 0], [0, 4.97, 0], [0, 0, 4.66]], "born_charges_e": [{"site": "Y", "mean": 4.15, "tensor": [[4.35, 0.31, 0], [-0.31, 4.35, 0], [0, 0, 3.77]]}, {"site": "Bi", "mean": 4.74, "tensor": [[4.54, -0.4, 0], [0.4, 4.54, 0], [0, 0, 5.14]]}, {"site": "O", "mean": -2.22, "tensor": [[-2.2, -0.33, 0.05], [-0.37, -2.25, 0.11], [0.03, 0.3, -2.23]]}]}, "structure": {"origin_choice": 2, "cell": {"a": 5.327, "c": 11.164}, "sites": [["Y", "4a", 0, 0.25, 0.125], ["Bi", "4b", 0, 0.25, 0.625], ["O", "16f", 0.1994, 0.0063, 0.2799]], "relaxed_in": "r²SCAN", "starting_structure": "a calculated one from the Alexandria database"}, "ground_state": {"method": "r²SCAN", "program": "dft", "energy_above_hull_meV_per_atom": 8, "magnetic_order": "none"}, "notes_on_the_results": {"notes": ["Those differ slightly, which adds to the error of any difference between the runs, and can by itself fail a check.", "The field's k-mesh was a little too coarse. So HSE06's response is corrected by two thirds of the change that r²SCAN shows from that mesh to a converged one, since HSE06's electronic permittivity changed by about that share in our tests. Uncorrected, the mean electronic permittivity is 4.76.", "Where the gap without exact exchange is narrow or closed, as it is here, HSE06's electronic permittivity can be far off. In our test on PbS, as HSE06 relaxed it, it was 24% too low.", "The remaining notes are on the crystal's structure and ground state.", "The crystal lies 8 meV per atom above another structure of this formula, one built by analogy with a form of YTaO₄, in space group P2/c."]}, "run_times": {"this_property": ["HSE06 single point (12 atoms, 32 k-points): 13 s on 16 vCPUs (Intel Xeon).", "HSE06 DFPT permittivity and Born charges with their ground state (12 atoms, 32 k-points): 5.3 min on 16 vCPUs (Intel Xeon).", "r²SCAN DFPT permittivity and Born charges with their ground state (12 atoms, 32 k-points): 2.0 min on 4 vCPUs (Intel Xeon).", "r²SCAN DFPT permittivity and Born charges with their ground state (12 atoms, 5×5×5 k-mesh, further k-points of its own for the field's response): 25 s on 16 vCPUs (AMD EPYC).", "Together these used 1.7 vCPU-hours."]}}